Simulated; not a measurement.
{"material": "amorphous SiO₂/largely crystalline HfO₂ with an oxide layer of 50% Ag and 50% Ba", "family": "dipole layers between amorphous silica and largely crystalline hafnia", "design": {"dopant": "Ag", "codopant": "Ba", "share": 50}, "added_cations_1e14_per_cm2": {"Ag": 3.63, "Ba": 3.63}, "method": "Learned potentials made this structure. NEP89 quenched the two films, and PET-MAD relaxed them, and then, with every mass set to 25 u, melted the middle of the stack at 5000 K, held it at 3200 K for 4.5 ps, cooled it to 1400 K in 9 ps and then to 100 K, and relaxed it. r²SCAN at 500 eV (PAW, Γ point, dipole correction) then relaxed it for up to 12 steps, towards 0.12 eV/Å. Atoms tagged 0 stayed where the potentials put them, and those tagged 2 moved as one body. The undoped stacks' and crystalline oxides' values were calculated beforehand in the DFT code, with the same PAW files. A threshold shift is the vacuum step of a blank, which is the same stack with a layer of HfO₂, less this stack's.", "check_against_measurements": "This method missed its check: for six elements, differences between mean shifts were 0.32 V off, where 0.25 was allowed and predicting no change gives 0.44. That supports a large change's direction, and not its size. The other quantities are unchecked. No measured shift was compared for Ag. No measured shift was compared for Ba.", "limits": "There is no silicon channel, gate metal or fixed charge, and the layer was put at the interface by hand. The potentials have no explicit long-range electrostatics. PET-MAD's energies favour large dipoles more than r²SCAN's do, so it probably exaggerates differences between layers. The slab's free faces can set its gap. The melt's height is fixed by an assumed volume for each oxide, which the added thickness mostly repeats.", "note": "This is one small glass. Its step scatters from glass to glass by 0.6 to 1.2 V, depending on the layer, so only the mean of many is a prediction. A state's shares are as the DFT code divides it among the atoms, and another division would give other shares.", "zero_of_the_shifts": "The blank only adds HfO₂ to HfO₂, which should shift nothing, yet its vacuum step lies 0.26 ± 0.05 V from that of the stack with no layer, for an unknown cause. So the zero of these shifts is unsure by about that much, and those from the blank were mostly more negative than the measured ones.", "threshold_shift_of_all_cells_V": {"mean": -1.157, "standard_error": 0.089, "cells": 121, "mean_from_the_stack_with_no_layer": -0.899}, "r2SCAN": {"vacuum_step_hafnia_less_silica_eV": -0.976, "slab_gap_eV": 3.16, "highest_filled_state_shares": {"Si": 0.01, "O": 0.41, "Hf": 0.02, "Ba": 0.01, "Ag": 0.55}, "lowest_empty_state_shares": {"Si": 0.03, "O": 0.49, "Hf": 0.06, "Ba": 0.15, "Ag": 0.27}, "threshold_shift_V": -0.625, "largest_force_left_eV_per_angstrom": 0.095, "dopants": {"Ag": {"effective_coordination_number": 2.54, "oxygen_bond_angstrom": 2.185, "share_of_its_oxygens_on_Si": 0.42, "share_of_its_oxygens_on_Hf": 0.67}, "Ba": {"effective_coordination_number": 4.51, "oxygen_bond_angstrom": 2.647, "share_of_its_oxygens_on_Si": 0.41, "share_of_its_oxygens_on_Hf": 0.59}}, "Si_O_Si_bridges": 45, "oxygens_on_one_Si": 6, "O_O_bonds": 0}, "structure_from_the_learned_potentials": {"cell_angstrom": [10.5, 10.5, 29.0], "elements": "Si Si Si Si O Si O O O O O O O O Si O Si O O O O Si Si O Si O Si Si O Si O Si O O Si O O Si Si O Si O O O Si O Si O O O O O O O O Si O O O Si O O O O O O Si O O O Si O O O O Hf Hf Hf O O Hf O Hf O Hf O O Hf O O Hf Hf O O Hf Hf O O Hf Hf O O O O Hf O O Hf O Hf O O Hf O O O O O O O Hf O O O O Hf Hf O O O O O Hf Hf O O O O O O O O Hf Hf O Ba Ag O Ba O Ba Ag O O Ag Ba Ag O", "tags": "10110101010010101001100110010000001010010001110011011111001011010101111012222222211112211112212111111122111221212121221211121121221112221212222211111111111111", "positions_angstrom": [[3.525, 0.414, 11.804], [0.029, 0.477, 6.218], [5.033, 2.98, 12.172], [1.95, 2.319, 9.877], [0.359, 4.674, 5.578], [9.524, 2.79, 10.97], [9.82, 3.483, 7.6], [8.97, 1.485, 11.743], [0.684, 6.24, 7.788], [7.151, 10.04, 12.267], [0.181, 1.954, 5.566], [3.672, 9.9, 7.87], [9.715, 7.54, 10.119], [10.15, 7.222, 5.589], [4.356, 3.932, 9.484], [7.643, 7.976, 5.667], [10.275, 6.314, 9.149], [6.54, 6.491, 7.465], [8.519, 3.264, 5.298], [4.064, 9.944, 10.575], [1.328, 7.953, 11.659], [5.299, 6.483, 8.477], [2.772, 0.63, 7.268], [3.728, 3.818, 12.814], [8.443, 10.436, 11.476], [7.267, 3.893, 7.52], [9.726, 9.904, 8.738], [3.041, 5.299, 12.957], [4.418, 3.445, 7.969], [9.18, 8.419, 6.094], [9.658, 9.838, 5.418], [4.358, 3.107, 6.399], [4.987, 6.878, 5.387], [2.139, 1.494, 8.496], [0.083, 4.255, 13.416], [1.559, 10.446, 6.426], [2.852, 10.245, 13.075], [0.732, 6.16, 6.158], [6.57, 6.749, 5.877], [5.223, 8.013, 9.08], [3.713, 6.039, 6.049], [9.44, 8.628, 7.713], [3.912, 6.239, 7.653], [5.13, 3.026, 10.554], [3.915, 8.989, 9.259], [3.25, 6.129, 11.557], [8.556, 4.02, 8.475], [9.779, 0.637, 7.662], [6.338, 3.618, 12.821], [9.477, 5.081, 14.25], [2.232, 6.563, 5.656], [0.387, 2.555, 10.14], [5.213, 5.342, 9.622], [9.681, 9.446, 12.019], [8.399, 3.242, 9.87], [0.086, 8.684, 10.943], [7.074, 5.351, 5.227], [8.817, 5.601, 8.798], [9.741, 4.063, 11.959], [9.993, 3.36, 5.989], [1.009, 5.843, 10.143], [4.691, 1.417, 12.472], [3.708, 4.437, 5.701], [0.531, 9.668, 9.687], [3.584, 1.677, 6.31], [1.456, 5.147, 13.202], [7.146, 3.866, 5.895], [2.77, 3.742, 9.826], [2.746, 7.866, 9.539], [8.519, 10.209, 9.816], [2.129, 6.896, 10.687], [5.812, 2.971, 5.665], [2.829, 2.898, 18.604], [0.703, 6.574, 23.72], [7.706, 6.574, 23.713], [4.206, 10.455, 22.243], [5.955, 2.62, 23.343], [7.706, 10.457, 22.244], [5.955, 4.09, 21.951], [9.458, 6.619, 21.758], [9.455, 2.62, 23.35], [6.196, 0.23, 18.051], [4.506, 9.6, 17.32], [0.535, 2.512, 19.548], [4.891, 6.334, 15.861], [5.957, 6.618, 21.758], [9.456, 4.091, 21.959], [4.125, 4.362, 18.274], [2.725, 0.01, 17.911], [4.25, 4.418, 16.26], [7.751, 9.254, 18.399], [7.706, 5.205, 22.24], [7.702, 3.768, 23.771], [0.731, 7.796, 19.316], [0.706, 5.207, 22.246], [7.481, 4.194, 18.399], [8.024, 2.533, 19.379], [6.102, 8.236, 17.83], [0.84, 4.053, 18.317], [2.378, 1.165, 19.544], [4.669, 0.083, 15.686], [6.57, 6.5, 14.955], [2.452, 1.371, 21.761], [2.454, 9.343, 21.959], [9.549, 1.186, 19.62], [0.734, 0.057, 20.117], [9.039, 7.772, 17.742], [0.704, 10.458, 22.246], [5.957, 1.368, 21.76], [5.833, 6.982, 19.568], [2.452, 6.622, 21.762], [9.472, 5.034, 18.247], [4.206, 5.206, 22.242], [2.356, 5.532, 18.101], [4.207, 6.572, 23.716], [5.837, 5.663, 17.956], [9.454, 9.342, 21.954], [4.206, 3.765, 23.769], [7.683, 7.961, 19.915], [5.956, 9.34, 21.954], [6.124, 1.392, 19.64], [7.748, 0.092, 20.128], [7.616, 5.471, 20.06], [0.705, 1.325, 23.721], [5.64, 3.147, 18.837], [9.454, 6.679, 19.546], [2.455, 2.619, 23.346], [0.682, 3.013, 16.724], [7.704, 9.016, 23.771], [0.702, 9.017, 23.772], [4.032, 7.974, 19.45], [4.263, 0.575, 20.096], [2.403, 6.801, 19.71], [2.454, 7.87, 23.347], [4.206, 9.014, 23.77], [0.706, 3.768, 23.773], [9.288, 0.137, 17.893], [7.706, 1.325, 23.72], [4.216, 5.447, 20.081], [4.205, 1.323, 23.715], [2.456, 4.092, 21.957], [9.455, 1.371, 21.764], [5.956, 7.868, 23.343], [9.454, 7.869, 23.344], [2.499, 1.461, 11.11], [0.778, 8.937, 17.128], [6.286, 3.637, 14.95], [0.697, 5.399, 20.161], [7.586, 5.916, 12.645], [3.781, 7.917, 16.432], [2.789, 2.104, 15.093], [8.632, 6.202, 16.043], [7.623, 3.601, 16.573], [0.52, 2.8, 13.91], [3.355, 8.354, 13.788], [9.199, 2.039, 15.482], [5.949, 10.302, 14.018], [3.765, 6.18, 14.111]]}, "structure_after_r2SCAN": {"cell_angstrom": [10.5, 10.5, 29.0], "elements": "Si Si Si Si O Si O O O O O O O O Si O Si O O O O Si Si O Si O Si Si O Si O Si O O Si O O Si Si O Si O O O Si O Si O O O O O O O O Si O O O Si O O O O O O Si O O O Si O O O O Hf Hf Hf O O Hf O Hf O Hf O O Hf O O Hf Hf O O Hf Hf O O Hf Hf O O O O Hf O O Hf O Hf O O Hf O O O O O O O Hf O O O O Hf Hf O O O O O Hf Hf O O O O O O O O Hf Hf O Ba Ag O Ba O Ba Ag O O Ag Ba Ag O", "tags": "10110101010010101001100110010000001010010001110011011111001011010101111012222222211112211112212111111122111221212121221211121121221112221212222211111111111111", "positions_angstrom": [[3.561, 0.313, 11.776], [0.029, 0.477, 6.218], [5.143, 2.841, 12.066], [1.989, 2.258, 9.902], [0.359, 4.674, 5.578], [9.591, 2.739, 10.916], [9.82, 3.483, 7.6], [9.019, 1.467, 11.734], [0.684, 6.24, 7.788], [7.172, 10.058, 12.212], [0.181, 1.954, 5.566], [3.672, 9.9, 7.87], [9.733, 7.527, 10.111], [10.15, 7.222, 5.589], [4.386, 3.89, 9.488], [7.643, 7.976, 5.667], [10.289, 6.299, 9.153], [6.54, 6.491, 7.465], [8.519, 3.264, 5.298], [4.117, 9.893, 10.542], [1.336, 7.92, 11.658], [5.299, 6.483, 8.477], [2.772, 0.63, 7.268], [3.878, 3.739, 12.643], [8.478, 10.433, 11.448], [7.267, 3.893, 7.52], [9.726, 9.904, 8.738], [3.2, 5.199, 12.907], [4.418, 3.445, 7.969], [9.18, 8.419, 6.094], [9.658, 9.838, 5.418], [4.358, 3.107, 6.399], [4.987, 6.878, 5.387], [2.139, 1.494, 8.496], [0.335, 4.007, 13.301], [1.559, 10.446, 6.426], [2.946, 10.075, 13.039], [0.732, 6.16, 6.158], [6.57, 6.749, 5.877], [5.23, 8.007, 9.064], [3.713, 6.039, 6.049], [9.44, 8.628, 7.713], [3.912, 6.239, 7.653], [5.218, 2.91, 10.445], [3.914, 8.965, 9.234], [3.286, 6.114, 11.541], [8.556, 4.02, 8.475], [9.779, 0.637, 7.662], [6.502, 3.377, 12.68], [9.661, 4.601, 14.218], [2.232, 6.563, 5.656], [0.407, 2.437, 10.061], [5.213, 5.321, 9.611], [9.713, 9.445, 11.997], [8.431, 3.233, 9.871], [0.113, 8.662, 10.927], [7.074, 5.351, 5.227], [8.817, 5.601, 8.798], [9.946, 4.006, 11.855], [9.993, 3.36, 5.989], [1.025, 5.818, 10.138], [4.734, 1.305, 12.419], [3.708, 4.437, 5.701], [0.535, 9.654, 9.674], [3.584, 1.677, 6.31], [1.618, 5.038, 13.215], [7.146, 3.866, 5.895], [2.811, 3.682, 9.885], [2.743, 7.848, 9.532], [8.522, 10.211, 9.802], [2.15, 6.867, 10.689], [5.812, 2.971, 5.665], [3.115, 2.18, 18.317], [0.999, 5.79, 23.462], [8.002, 5.789, 23.454], [4.502, 9.67, 21.984], [6.251, 1.835, 23.084], [8.001, 9.672, 21.986], [6.251, 3.306, 21.692], [9.754, 5.834, 21.499], [9.75, 1.835, 23.091], [6.512, -0.484, 17.799], [4.708, 9.0, 17.256], [0.81, 1.749, 19.234], [5.177, 5.872, 15.83], [6.253, 5.833, 21.499], [9.752, 3.306, 21.7], [4.428, 3.64, 18.009], [2.861, -0.704, 17.714], [4.535, 3.895, 16.006], [8.011, 8.518, 18.141], [8.002, 4.42, 21.981], [7.997, 2.983, 23.512], [1.022, 7.043, 19.064], [1.002, 4.422, 21.987], [7.78, 3.441, 18.171], [8.309, 1.778, 19.157], [6.319, 7.502, 17.572], [1.141, 3.334, 18.06], [2.628, 0.462, 19.306], [4.794, -0.47, 15.622], [6.77, 6.081, 14.83], [2.748, 0.586, 21.502], [2.75, 8.558, 21.7], [9.832, 0.412, 19.352], [1.01, -0.685, 19.884], [9.332, 7.06, 17.55], [0.999, 9.673, 21.987], [6.253, 0.583, 21.501], [6.13, 6.236, 19.358], [2.748, 5.837, 21.503], [9.768, 4.29, 18.041], [4.501, 4.421, 21.983], [2.656, 4.81, 17.846], [4.503, 5.787, 23.457], [6.153, 4.945, 17.742], [9.75, 8.557, 21.695], [4.502, 2.98, 23.51], [7.956, 7.213, 19.664], [6.252, 8.555, 21.695], [6.436, 0.667, 19.388], [8.038, -0.68, 19.87], [7.91, 4.713, 19.83], [1.001, 0.54, 23.462], [5.929, 2.398, 18.554], [9.753, 5.933, 19.313], [2.751, 1.834, 23.087], [0.961, 2.355, 16.436], [8.0, 8.231, 23.512], [0.998, 8.232, 23.513], [4.333, 7.23, 19.277], [4.558, -0.192, 19.764], [2.693, 6.062, 19.459], [2.75, 7.085, 23.088], [4.502, 8.23, 23.511], [1.002, 2.983, 23.514], [9.556, -0.623, 17.637], [8.002, 0.54, 23.461], [4.504, 4.676, 19.826], [4.5, 0.538, 23.456], [2.751, 3.307, 21.698], [9.751, 0.586, 21.505], [6.252, 7.083, 23.084], [9.75, 7.084, 23.085], [2.506, 1.347, 11.109], [1.073, 8.162, 16.805], [6.574, 3.127, 14.788], [1.014, 4.64, 19.912], [7.796, 5.601, 12.607], [3.911, 7.382, 16.366], [3.038, 1.695, 14.914], [8.927, 5.673, 15.912], [7.946, 2.872, 16.347], [0.843, 2.531, 13.584], [3.734, 8.243, 13.856], [9.529, 1.515, 15.045], [6.086, 10.052, 13.986], [4.011, 5.976, 14.057]]}, "run_times": ["melt and quench of 2 cells with the learned potential PET-MAD, 64 runs (158 atoms): 1,926 to 5,491 s each on 4 vCPUs (AMD EPYC, Intel Xeon).", "r²SCAN relaxation, 122 runs (158 atoms): 113 to 1,238 s each on 16 vCPUs (AMD EPYC, Intel Xeon).", "HSE06 single point, 3 runs (158 atoms): 436 to 869 s each on 16 vCPUs (AMD EPYC, Intel Xeon)."]}